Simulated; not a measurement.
{"formula": "LiNiN", "space_group": "Pmc2_1", "property": "refractive index and optical absorption", "method": {"name": "r²SCAN by independent particles, moved to HSE06's gap, without excitons, local fields, phonons or spin–orbit coupling", "program": "dft", "known_error": "We have no test on magnets, and in our tests on 54 other crystals with direct gaps over 1.2 eV, it missed the refractive index measured below the gap by 3% on average."}, "notes": ["HSE06 can open a false gap in a magnetic chalcogenide, pnictide or intermetallic compound of V, Cr, Fe, Co or Ni that is really a metal, or make a real gap far too wide: in one of our tests three times the measured one.", "The onsets share the error of HSE06's gap. In our tests on 44 magnetic insulators of 3d metals, HSE06 missed the measured gap, mostly an edge of absorption, by 0.7 eV on average, and was usually too wide.", "The remaining notes are on the crystal's structure and ground state.", "r²SCAN can choose the wrong magnetic order, or give one to a crystal that really has none."], "caution": "Some of these results are doubtful; see the notes after them.", "structure": {"cell": {"a": 3.413, "b": 3.547, "c": 6.317}, "sites": [["Li", "2a", 0, 0.2125, 0], ["Ni", "2b", 0.5, 0.2893, 0.3268], ["N", "2a", 0, 0.2855, 0.327]], "relaxed_in": "r²SCAN", "starting_structure": "a calculated one from the Materials Project"}, "values": {"refractive_index_at_long_wavelengths": 3.4, "electronic_permittivity": 11.5, "refractive_index_at_589_nm": 4.44, "refractive_index_at_589_nm_by_polarisation": {"along a": 6.48, "along b": 2.95, "along c": 2.93}, "birefringence_at_long_wavelengths": 2.41, "birefringence_at_589_nm": 3.546, "abbe_number": null, "onset_of_direct_absorption_at_1_per_μm_eV": 2.46, "onset_above_band_gap_eV": 0.27, "onset_of_direct_absorption_at_10_per_μm_eV": 2.51, "direct_absorption_at_589_nm_per_μm": 0, "efficiency_of_an_ideal_solar_cell_0.5_μm_thick_by_direct_absorption_percent": 11.5}, "ground_state": {"method": "r²SCAN", "program": "dft", "energy_above_hull_meV_per_atom": 188, "magnetic_order": "antiferromagnetic"}, "notes_on_the_results": {"notes": ["Every transition is moved up by 1.77 eV, which makes the least direct gap 2.46 eV, as in HSE06. The band gap in HSE06 is 2.20 eV, and without phonons nothing is absorbed between the two.", "The transition across r²SCAN's least direct gap is weak: its Kane energy 2|p|²/m is 0.01 eV, as a mean over polarisations (0.01 along a, 0.00 along b and 0.03 along c). The first transition at that point whose mean Kane energy is 1 eV or more lies 0.42 eV higher. But absorption is strong just above that gap, so the transition across the least direct gap doesn't describe the edge.", "The polarisations' onsets lie close together: their spread, from where one reaches 1 per μm to where all do, is 0.02 eV.", "Up to 9 eV, the mean ε₂, smoothed by 0.1 eV, has peaks of 55 at 3.0 eV, 4.4 at 7.3 eV and 3.6 at 8.3 eV.", "The mean index rises by 2.3099 from 656 to 486 nm, for an Abbe number of 1.5, which doesn't count, since the crystal absorbs at or near those wavelengths.", "Sunlight (AM1.5G) offers 10.7 mA/cm² above the band gap of 2.20 eV, of which a film 500 nm thick on a mirror, with no reflection at its front, absorbs 6.6 by direct transitions. With only the radiative loss of a perfect absorber with that gap, a film's efficiency would be 11.5%. That is as uncertain as the absorption near the edge.", "The shift exceeds the gap that it corrects, so the strength of the absorption near the edge is uncertain. Where that absorption is strong, the index is uncertain too, even at long wavelengths. In a magnet one shift for all transitions is crude, and those within an ion's own shell, which colour many such crystals, are missing.", "The remaining notes are on the crystal's structure and ground state.", "The crystal's relaxation began in space group P-6m2 with 3 atoms in the primitive cell, and didn't keep that symmetry.", "Another structure of this formula, one built by analogy with a form of LiCoN, in space group Pnma, lies 96 meV per atom below the crystal.", "Without a U, the gap in r²SCAN of a compound with moments on an open d shell can be several times too narrow."]}, "run_times": {"this_property": ["HSE06 single point with band energies (12 atoms, 54 k-points, bands at 9 k-points, spin-polarised): 44 s on 16 vCPUs (AMD EPYC).", "r²SCAN single point with independent-particle optics, 2 runs (12 atoms, 432 k-points, spin-polarised): 49 s (1 k-point for the optics, 36 empty bands) and 7.2 min (55 empty bands, k·p interpolation between the k-points) on 16 vCPUs (AMD EPYC).", "Together these used 2.3 vCPU-hours."]}}